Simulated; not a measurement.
{"formula": "YSe3", "space_group": "C2", "property": "relaxed structure and formation energy", "method": {"name": "r²SCAN+rVV10", "program": "dft"}, "notes": ["A learned potential took the relaxation's first steps, and DFT finished it. No distortion of lower symmetry was looked for, except any that an order of spins or orbitals brings, so the crystal may be unstable against one.", "The hull is built from a list of measured and predicted phases of these elements, in the same method. Most of those were relaxed by a learned potential and then loosely by DFT, which in a few left the potential's cell as it was.", "In our tests the cohesive energies of 22 transition metals missed by 0.4 eV per atom on average, and a compound carries its elements' errors in proportion.", "A label such as Se1 counts that element's sites, in the structure's order.", "The formation energy is relative to hcp Y (ferromagnetic in r²SCAN+rVV10, unlike the real metal; the moments lower that metal by about 40 meV per Y atom) and trigonal Se."], "caution": "Some of these results are doubtful; see the notes after them.", "structure": {"cell": {"a": 18.651, "b": 5.58, "c": 4.197, "beta": 91.63}, "sites": [["Y", "4c", 0.1814, 0, 0.2819], ["Se", "4c", 0.061, 0.7503, 0.6204], ["Se", "4c", 0.0818, 0.1471, 0.7702], ["Se", "4c", 0.213, 0.5016, 0.2161]], "relaxed_in": "r²SCAN+rVV10", "before_relaxation": {"source": "a calculated one from the Alexandria database", "space_group": "C2", "cell": {"a": 18.948, "b": 5.638, "c": 4.261, "beta": 91.14}, "sites": [["Y", "4c", 0.1824, 0, 0.2823], ["Se", "4c", 0.0613, 0.7538, 0.6101], ["Se", "4c", 0.0844, 0.1461, 0.774], ["Se", "4c", 0.2132, 0.502, 0.2194]]}}, "values": {"formation_energy_eV_per_atom": -1.324, "energy_above_hull_meV_per_atom": 67, "cohesive_energy_eV_per_atom": 4.44, "band_gap_eV": 0.96, "gap_is_direct": false, "least_direct_gap_eV": 1.28, "density_g_per_cm3": 4.96, "volume_Å3_per_atom": 27.29, "magnetic_order": "none", "dimensions_of_bonding": 3, "is_polar": true, "nearest_neighbours_Å": {"Se–Se": 2.33, "Y–Se": 2.84}, "neighbours": {"Y": "7 Se at 2.84 to 3.03 Å [1 more Se at 3.79 Å]", "Se1": "2 Se at 2.33 and 2.46 Å (105° apart) and 1 Y at 3.03 Å", "Se2": "1 Se at 2.33 Å and 2 Y at 2.92 Å", "Se3": "4 Y at 2.84 to 2.91 Å"}, "lowest_mixture_of_other_formulas": [{"formula": "Y8Se15", "space_group": "Amm2", "share_of_atoms": 0.719, "formation_energy_eV_per_atom": -1.936, "structure_is_by_analogy": true}, {"formula": "Se", "share_of_atoms": 0.281}], "energy_above_that_mixture_meV_per_atom": 67}, "notes_on_the_results": {"notes": ["Through its 7 Se, Y shares edges with 6 Y, and corners with 2 Y.", "Another structure of this formula, one built by analogy with a form of YTe₃, in space group Cmcm, lies 50 meV per atom below the crystal. That structure has a formation energy of −1.375 eV per atom and 23.0 Å³ per atom, and is listed with 8 atoms in its primitive cell. On its own mesh of k-points, that structure's gap is zero in r²SCAN+rVV10.", "No moments survive from a start with parallel spins.", "The band gap is indirect, from a point near k = (0.2, 0.33, −0.24) to the zone-boundary point k = (0, 0, 0.5). The least direct gap lies at a point near k = (0.5, 0, 0.3). Here k is in the reciprocal axes of the conventional cell.", "At its size, the gap in r²SCAN+rVV10 is typically 20 to 40% too narrow, by our tests, and can be under half the real one."], "on_the_method": {"known_error": "On compounds with a large volume per atom in our tests, it missed measured formation enthalpies by 0.06 eV per atom and volumes by 1.7% on average. Its competing phases and elements may have used any of our builds. Put on one zero, their energies agreed within 0.13 meV per atom in nine of ten, but about one magnetic run in fifty ended in another state."}}, "run_times": {"relaxation_and_ground_state": ["The learned potential PET-MAD, first guess at the structure, which DFT may not use (8 atoms): 12 s on 4 vCPUs (AMD EPYC).", "r²SCAN+rVV10 single point, 2 runs (8 atoms): 16 s (40 k-points, spin-polarised) and 18 s (192 k-points) on 4 vCPUs (AMD EPYC).", "r²SCAN+rVV10 relaxation (8 atoms, 40 k-points, 6 steps): 19 s on 4 vCPUs (AMD EPYC).", "r²SCAN+rVV10 single point with band energies (8 atoms, 120 k-points, bands at 178 k-points): 11 s on 16 vCPUs (AMD EPYC).", "r²SCAN+rVV10 single point with band energies, 2 runs (8 atoms, 120 k-points): 19 s (bands at 25 k-points) and 23 s (bands at 40 k-points) on 4 vCPUs (AMD EPYC).", "Together these used 10 vCPU-minutes."]}}